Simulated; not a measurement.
{"formula": "BaLaIr", "space_group": "R-3m", "property": "Bader charges", "method": {"name": "r²SCAN+rVV10, with Bader's analysis of the density", "program": "our DFT code", "known_error": "In our tests on over 100 crystals, our DFT code's and VASP's mean charges of an element differed by 0.01 e in the median, and by about 0.3 e at most, in perchlorates, where our DFT code's match a calculation with all the electrons."}, "notes": ["A Bader charge is not an oxidation state: in a salt it's usually smaller, and in an alloy it also counts how the atoms share the space.", "Our own script averages the atoms' charges, and gives any maximum of the density on a bond between two like atoms of a non-metal or metalloid to those atoms.", "Electrons between the atoms, as in an electride, count as an atom's unless the density has a maximum there.", "The values leave out spin–orbit coupling."], "structure": {"cell": {"a": 4.309, "c": 42.225}, "sites": [["Ba", "6c", 0, 0, 0.2161], ["La", "6c", 0, 0, 0.3757], ["Ir", "6c", 0, 0, 0.0736]], "relaxed_in": "r²SCAN+rVV10", "starting_structure": "a calculated one from the Alexandria database"}, "values": {"mean_charges_e": {"Ba": 0.81, "La": 1.08, "Ir": -1.89}, "mean_basin_volumes_Å3": {"Ba": 42.6, "La": 33.0, "Ir": 37.5}}, "ground_state": {"method": "r²SCAN+rVV10", "program": "our DFT code", "energy_above_hull_meV_per_atom": 109, "magnetic_order": "none"}, "run_times": {"this_property": ["Our DFT code, r²SCAN+rVV10 single point with Bader charges (6 atoms, 432 k-points): 39 s on 4 vCPUs (Intel Xeon)."]}}